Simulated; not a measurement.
{"formula": "ZnAlON", "space_group": "Pca2_1", "property": "Pockels effect", "method": {"name": "r²SCAN perturbation theory for χ⁽²⁾, the Raman tensors, the Born charges and the vibrations at Γ, in a clamped cell at 0 K and at low optical frequency", "program": "The DFT code, with our own scripts for combining those by Veithen, Gonze and Ghosez's formula", "known_error": "In our tests on ten bulk crystals with gaps over 1.5 eV in r²SCAN, a main entry was typically 16% from the measured one and 0.6 to 1.3 times it, but three or four times off against films of AlN and GaN, and other entries were rougher."}, "notes": ["r is in Voigt's notation, with x, y and z along a, b and c. Symmetry gives the entries that aren't listed, and all change sign in the inverted crystal.", "Each largest value is over all polarisations of the light and directions of the field. The field's sense, which isn't given, is the one that makes r positive, and its parts' signs follow that.", "A field E changes the refractive index n by −n³rE/2.", "r²SCAN can make the gap of an oxide of Zn far too narrow and the electrons' response too large, as in our tests it made ZnO's d₃₃ three times what Zu et al. (arXiv:2304.14532) measured.", "The remaining notes are on the crystal's structure and ground state.", "The gap in r²SCAN is typically 20 to 30% too narrow, by our tests."], "structure": {"cell": {"a": 5.38, "b": 7.073, "c": 5.049}, "sites": [["Zn", "4a", 0.1588, 0.0651, 0], ["Al", "4a", 0.0774, 0.6168, 0.1065], ["O", "4a", 0.1296, 0.5533, 0.7621], ["N", "4a", 0.0265, 0.1465, 0.6612]], "relaxed_in": "r²SCAN", "starting_structure": "a calculated one from the Open Quantum Materials Database"}, "values": {"largest_r_pm_per_V": 1.81, "largest_n3r_pm_per_V": 17.4, "largest_n3r_over_the_permittivity_along_the_field_pm_per_V": 1.86, "of_the_largest_r": {"light_polarised": "along c", "field": "along c", "electrons_part_pm_per_V": -0.02, "ions_part_pm_per_V": 1.83, "clamped_permittivity_along_the_field": 9.57, "vibrations_that_give_most": [{"frequency_cm-1": 69, "part_pm_per_V": 1.34, "kinetic_energy": "75% on Zn, 12% on Al and 10% on O"}, {"frequency_cm-1": 543, "part_pm_per_V": 0.44, "kinetic_energy": "83% on N"}, {"frequency_cm-1": 456, "part_pm_per_V": 0.3, "kinetic_energy": "77% on N and 16% on Zn"}]}, "of_the_largest_n3r_over_the_permittivity": {"light_polarised": "at θ = 26° from z and φ = 0° from x", "field": "at θ = 48° from z and φ = 180° from x", "refractive_index": 2.121, "r_pm_per_V": 1.76, "electrons_part_pm_per_V": 0.03, "ions_part_pm_per_V": 1.74, "clamped_permittivity_along_the_field": 9.02, "vibrations_that_give_most": [{"frequency_cm-1": 69, "part_pm_per_V": 0.77, "kinetic_energy": "75% on Zn, 12% on Al and 10% on O"}, {"frequency_cm-1": 439, "part_pm_per_V": 0.39, "kinetic_energy": "76% on N and 14% on Zn"}]}, "r_pm_per_V": {"r33": -1.81, "r51": 1.53, "r13": 0.86, "r23": -0.79, "r42": 0.54}, "electrons_parts_pm_per_V": {"r33": 0.02, "r51": 0.08, "r13": 0.08, "r23": 0.3, "r42": 0.25}, "ions_parts_pm_per_V": {"r33": -1.83, "r51": 1.45, "r13": 0.77, "r23": -1.09, "r42": 0.29}, "refractive_indices_for_light_polarised": {"along a": 2.106, "along b": 1.936, "along c": 2.124}}, "ground_state": {"method": "r²SCAN", "program": "dft", "energy_above_hull_meV_per_atom": 65, "magnetic_order": "none"}, "notes_on_the_results": {"notes": ["The electrons' response keeps r²SCAN's own gap, which is about 1.8 eV on its k-mesh, though a mesh can miss the band edges. The cell is clamped, as above its acoustic resonances, so the part that a piezoelectric strain adds is left out.", "The product n³r is largest for about the same light and field as r.", "The remaining notes are on the crystal's structure and ground state.", "The crystal lies 65 meV per atom above another structure of this formula, one from OQMD in space group Pmc2_1."]}, "run_times": {"this_property": ["r²SCAN DFPT Raman tensors and χ⁽²⁾ with their ground state (16 atoms, 100 k-points, 210-point k-mesh for the density and further k-points of its own for the field's response): 3.6 min on 16 vCPUs (Intel Xeon).", "r²SCAN DFPT Γ-point phonons, permittivity and Born charges with their ground state (16 atoms, 72 k-points, further k-points of its own for the field's response): 36 s on 16 vCPUs (AMD EPYC).", "Together these used 67 vCPU-minutes."]}}